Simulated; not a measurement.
{"formula": "K3NaCr2O8", "space_group": "P-3m1", "property": "Seebeck coefficient against doping and temperature", "of": {"carriers": "holes"}, "method": {"name": "Boltzmann equation at a constant relaxation time, on r²SCAN's bands with spin–orbit coupling", "program": "The DFT code and BoltzTraP2 26.3.1", "known_error": "In our only tests with gaps over 1 eV in r²SCAN, on three oxides and TiCoSb, whose gaps reach 2.2 eV, it fell short of all 14 measured coefficients, typically by a third."}, "notes": ["BoltzTraP2 interpolated the bands from 31 k-points that symmetry leaves distinct, and misses further points near the edges by about 3 meV.", "Each mass is that of one parabolic band with as many holes and the same conductivity or Seebeck coefficient.", "The values without an axis are for grains of all orientations side by side.", "While one sign of carrier conducts, the coefficient depends on how the relaxation time changes with energy, and not on its length. The second set of values has scattering in proportion to the density of states, which in doped crystals missed measurements by more, nearly always falling short, and sometimes had the wrong sign.", "Doping only moves the Fermi level in the static crystal's bands, which is crude at 10²¹ per cm³. Phonon drag and polarons are left out, and whether the crystal can be so doped or so heated isn't calculated.", "The remaining notes are on the crystal's structure and ground state.", "In a chromate or an alkali metal's vanadate, the gap in r²SCAN can be too wide, as four were by 15 to 23% in our tests."], "caution": "Some of these results are doubtful; see the notes after them.", "structure": {"cell": {"a": 5.814, "c": 7.478}, "sites": [["K", "1a", 0, 0, 0], ["K", "2d", "1/3", "2/3", 0.3386], ["Na", "1b", 0, 0, 0.5], ["Cr", "2d", "1/3", "2/3", 0.7762], ["O", "2d", "1/3", "2/3", 0.9928], ["O", "6i", 0.1802, 0.8198, 0.6983]], "relaxed_in": "r²SCAN", "starting_structure": "a measured one from the Crystallography Open Database"}, "values": {"net_doping_per_cm3": [1e+18, 1e+19, 1e+20, 1e+21], "seebeck_coefficient_microvolt_per_K": {"300 K": [804, 605, 407, 210], "600 K": [864, 665, 467, 269], "900 K": [894, 695, 497, 298]}, "seebeck_coefficient_with_scattering_by_density_of_states_microvolt_per_K": {"300 K": [775, 577, 379, 185], "600 K": [843, 645, 447, 250], "900 K": [881, 683, 485, 287]}, "seebeck_coefficient_by_axis_microvolt_per_K": {"a": {"300 K": [806, 608, 409, 214], "600 K": [868, 669, 471, 273], "900 K": [897, 699, 500, 302]}, "c": {"300 K": [795, 597, 398, 198], "600 K": [845, 647, 448, 249], "900 K": [877, 678, 480, 281]}}, "conductivity_over_relaxation_time_1e18_per_ohm_m_s": {"300 K": [0.0052, 0.052, 0.52, 4.9], "600 K": [0.0036, 0.036, 0.36, 3.4], "900 K": [0.0027, 0.027, 0.27, 2.6]}, "conductivity_over_relaxation_time_by_axis_1e18_per_ohm_m_s": {"a": {"300 K": [0.0061, 0.061, 0.61, 5.8], "600 K": [0.0044, 0.044, 0.44, 4.2], "900 K": [0.0034, 0.034, 0.34, 3.3]}, "c": {"300 K": [0.0033, 0.033, 0.33, 3.1], "600 K": [0.002, 0.02, 0.2, 1.9], "900 K": [0.0014, 0.014, 0.14, 1.4]}}, "fermi_level_below_the_valence_band_top_eV": {"300 K": [-0.19, -0.13, -0.07, -0.01], "600 K": [-0.43, -0.31, -0.19, -0.07], "900 K": [-0.69, -0.51, -0.33, -0.15]}, "conductivity_mass_in_electron_masses": {"300 K": [5.4, 5.4, 5.5, 5.8], "600 K": [7.8, 7.8, 7.9, 8.2], "900 K": [10, 10, 10, 11]}, "seebeck_mass_in_electron_masses": {"300 K": [11, 11, 11, 10], "600 K": [8.8, 8.8, 8.8, 8.5], "900 K": [7.4, 7.4, 7.4, 7.2]}, "highest_power_factor_over_relaxation_time_1e10_W_per_m_K2_s": {"300 K": 22, "600 K": 25, "900 K": 24}, "doping_at_that_power_factor_per_cm3": {"300 K": 1e+21, "600 K": 1e+21, "900 K": 1e+21}, "seebeck_coefficient_at_that_power_factor_microvolt_per_K": {"300 K": 210, "600 K": 269, "900 K": 298}, "gap_of_these_bands_eV": 3.32}, "ground_state": {"method": "r²SCAN", "program": "dft", "energy_above_hull_meV_per_atom": 0, "magnetic_order": "none"}, "notes_on_the_results": {"notes": ["The holes are so heavy that they may hop rather than move in bands, which the calculation assumes.", "The bands have a gap of 3.32 eV, against a gap of 3.32 eV without spin–orbit coupling.", "Within 0.3 eV of their top, the valence bands have maxima at Γ (one valley), at A (one valley, shared by 2 bands, 0.03 eV lower), at A (one valley, 0.10 eV lower), at Γ (one valley, shared by 2 bands, 0.15 eV lower) and further off at other points. Valleys with a barrier of under 15 meV between them count as one.", "The highest power factor is sought among the dopings of 10¹⁷ to 10²¹ per cm³ that give the coefficient the carriers' own sign, and leave the Fermi level within 0.5 eV of the gap. At 300, 600 and 900 K it is still rising at one of those limits."]}, "run_times": {"this_property": ["r²SCAN+SOC single point with band energies, 2 runs (14 atoms, 48 k-points): 12 s (bands at 31 k-points) and 12 s (bands at 36 k-points) on 16 vCPUs (AMD EPYC).", "BoltzTraP2, band interpolation and Boltzmann transport (14 atoms, 11 bands, 31 irreducible k-points): 5 s on 4 vCPUs (AMD EPYC).", "BoltzTraP2, band interpolation and search for valleys (14 atoms, 11 bands, 31 irreducible k-points): 3 s on 4 vCPUs (AMD EPYC).", "Together these used 6.9 vCPU-minutes."]}}